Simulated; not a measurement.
{"subject": "A step of wet etching: the Si–C bond of Si(OH)₃–CH₂SiH₃, attacked in water by HF₂⁻, with 1 further water molecule", "context": "The cluster is a free molecule that stands for one site of SiC or SiCO, with no lattice to hold it. The etchant is met in buffered and dilute HF. Clusters and etchants are crossed systematically, so this needn't be a workable etch, and one step's rate isn't a film's etch rate.", "cluster_smiles": "O[Si:1](O)(O)[CH2:2][SiH3]", "etchant_smiles": "[F-:3].F", "numbered_atoms": "1 is the centre, 2 leaves it, and 3 or an atom like it attacks. Protons on N, O, S and halogens are free to move, so the names are of the starting forms.", "total_charge": -1, "method": {"search": "A learned potential (OrbMol-v2), with a correction for the solvent that we fitted to DFT, searched at random for the complexes, intermediates and saddles, with protons passing directly or by way of the other molecules. It kept only paths on which the named etchant breaks the named bond, though a water may bind the centre too, and which leave the cluster's other bonds whole. So an attack by another of the molecules, on another bond or on a capping group may be faster. Most of that search ran on a quicker network that we taught to copy the potential, which then refined the lowest. All structures are closed shells, so no path by way of radicals, or of the solid's own electrons and holes, was searched.", "structures_and_vibrations": "B3LYP-D4 in PySCF, in a C-PCM continuum of water with SMD's radii (but at least 2 Å for metals), then converged the lowest candidates, followed each saddle downhill to both its ends by relaxations in short steps, and gave the vibrations, by differences of its forces. Its basis is def2-SVP on H to F, and def2-TZVP on heavier atoms without the main groups' f functions, with diffuse functions on N, chalcogens and halogens. Every structure, vibration and energy here is from DFT or beyond. ", "energies": "Final energies are single points by PySCF, in the def2-TZVPD basis with density fitting, in SMD's continuum of water at 25 °C, with SMD18's radii for Br and I and at least 2 Å for each metal. Elements past Kr have def2's scalar-relativistic core potentials, and there is no other relativity, no spin–orbit coupling and no counterpoise correction. The second continuum is C-PCM, with 1.2 times the van der Waals radii (1.32 Å for H, and at least 2.4 Å for metals) and no surface tensions. The values in a vacuum are on the same structures. There most ions with two or more negative charges don't bind their last electrons, which only the basis holds in. CCSD(T) is a composite estimate of its basis limit in a vacuum, with ωB97M-V's solvation energy added: Hartree–Fock in quadruple zeta, MP2's correlation extrapolated from triple and quadruple zeta (both by PySCF), and Psi4's DLPNO-CCSD(T) less its local MP2 in triple zeta, with its normal cut-offs, but for a tight one on pairs and looser ones on triples. The bases are jun-cc-pV(n+d)Z for H, B to F and Al to Cl, cc-pwCVnZ for the d block, and aug-cc-pwCVnZ less its highest diffuse shell for the heavier p block, with core potentials from Cu on. The d block's outer cores and the heavier p block's d shells are correlated, and other cores are frozen. On 14 small reactions of ours, the local approximation was 0.014 eV (0.6% of their mean size) from canonical CCSD(T) on average, and at most 0.04 eV (3%), and bound every complex a little too weakly.", "charges_and_bond_orders": "Charges, Wiberg's bond orders (both in intrinsic atomic orbitals) and frontier levels are ωB97M-V's in SMD. Atoms are numbered by their lines in that point's own structure, and angles are in degrees.", "free_energies": "A free energy adds to each method's energy the zero-point and thermal terms of a rigid rotor and harmonic oscillator, with Grimme's free-rotor entropy for soft modes, at 1 mol/L. Each state is the lowest arrangement that was found for it, with no symmetry number or entropy of conformers, so values are for one bond. Changes of conformer and of hydrogen bonds, the moves of protons away from an intermediate's centre or within the reactants' and products' complexes, and a metal's uptake of water are all taken to be fast.", "barriers_and_rates": "The barrier is the largest rise in free energy along the path, from the separate reactants, their complex, or any intermediate that is reached before that rise's top. B3LYP-D4, with estimated thermal terms, judges which minima off the path are so reached. But where such a minimum seemed deep enough to raise the barrier, and its way in lay within about 30 kJ/mol of that top, ωB97M-V at 25 °C settles it for all methods. Every method's barrier is along the path that is lowest by ωB97M-V, which needn't be its own lowest. Rates are Eyring's, with no tunnelling or recrossing. The continuum is that of pure water at 25 °C at every temperature, which is a rough stand-in for a hot or concentrated bath, and its own entropy is counted in the energy. Bringing molecules together costs a gas's entropy here, so a barrier from the separate reactants probably grows too fast with temperature, by roughly 15 kJ/mol in 100 K, and these rates give no reliable activation energy."}, "known_errors": "These calculations missed their check against measurements, in every method. On 31 measured rates of molecules in water, ωB97M-V's barriers are 13 kJ/mol (17%) off on average, which is over a hundredfold in rate. It orders 49 of 53 clearly different pairs of molecules' rates rightly, but its differences are about as far off as the measured ones are large. Against 19 etch rates of Si, Ge and their compounds, each taken as one site's barrier, it's 27 kJ/mol (30%) off, and orders only 16 of 21 clear pairs rightly, so it doesn't predict selectivities. Its 22 activation energies are 30 kJ/mol (51%) too low on average. No molecule tested an oxidation, fluoride's attack on Si, or any bond of Si or Ge but Si–O, and nothing tested HfO₂, ZrO₂, a low-k film or any III–V compound but AlN. The continuum alone hydrates a small ion too weakly, so with few waters the separate reactants lie too high, by tens of kJ/mol where there are none, and the levels above them are too low. The barrier can still be much higher, with so little water to carry a proton or hydrate the group that leaves. In our own tests, three new searches in place of the one, with an earlier and less thorough way of following them up, moved 102 barriers by 4 kJ/mol (6%) on average, 13 of them by over 10, and by at most 26. Converging and vibrating the structures again in a triple-zeta basis on every atom moved 21 smaller cases' barriers by 1.2 kJ/mol (1.4%) on average, and by at most 4. The forces leave out the grid's response. Adding it, on a finer grid, moved 34 structures' free energies by 0.3 kJ/mol on average (0.4% of a typical barrier), and by at most 3.", "separate_reactants": {"about": "The zero of every level is the cluster alone at 1 mol/L, and the etchant together with its waters at 1 mol/L, each in the continuum.", "cluster": {"centre": "Si2", "centre's_charge": 1.86, "centre's_neighbours": [{"atoms": "Si2–C5", "group": "CH₂(Si), which leaves", "length_ang": 1.842, "bond_order": 0.78, "charge": -1.14}, {"atoms": "Si2–O1", "group": "OH", "length_ang": 1.65, "bond_order": 0.75, "charge": -0.92, "hydrogen_bonds_accepted": 0, "angle_from_the_leaving_atom": 107}, {"atoms": "Si2–O3", "group": "OH", "length_ang": 1.645, "bond_order": 0.75, "charge": -0.92, "hydrogen_bonds_accepted": 0, "angle_from_the_leaving_atom": 108}, {"atoms": "Si2–O4", "group": "OH", "length_ang": 1.652, "bond_order": 0.75, "charge": -0.91, "hydrogen_bonds_accepted": 0, "angle_from_the_leaving_atom": 115}], "highest_filled_eV": -10.857, "lowest_empty_eV": 0.716}, "etchant_with_its_waters": {"molecules": "HF₂⁻ + H₂O", "highest_filled_eV": -11.22, "imaginary_modes_counted_as_real_per_cm": ["16i"]}}, "mechanism": "associative: the centre takes a new group, and the bond breaks afterwards", "lowest_path_found": [{"point": "the reactants' complex", "molecules": "Si₂CH₈O₃ + HF₂⁻ + H₂O", "free_energy_at_25_C_kJ_per_mol": {"ωB97M-V": 7.3, "PBE0-D3(BJ)": 6.1, "r²SCAN-D4": -0.6, "LC-ωPBE-D3(BJ)": 13.8, "CCSD(T)": 9.5, "ωB97M-V in C-PCM": 6.4}, "energy_without_thermal_terms_by_ωB97M-V_kJ_per_mol": -54.8, "centre": "Si2", "centre's_charge": 1.82, "centre's_neighbours": [{"atoms": "Si2–C5", "group": "CH₂(Si), which leaves", "length_ang": 1.844, "bond_order": 0.79, "charge": -1.13}, {"atoms": "Si2–O1", "group": "OH", "length_ang": 1.648, "bond_order": 0.75, "charge": -0.94, "hydrogen_bonds_accepted": 0, "angle_from_the_leaving_atom": 108}, {"atoms": "Si2–O3", "group": "OH", "length_ang": 1.652, "bond_order": 0.75, "charge": -0.93, "hydrogen_bonds_accepted": 0, "angle_from_the_leaving_atom": 109}, {"atoms": "Si2–O4", "group": "OH", "length_ang": 1.651, "bond_order": 0.75, "charge": -0.94, "hydrogen_bonds_accepted": 0, "angle_from_the_leaving_atom": 110}]}, {"point": "saddle 1", "what": "Between the two ends of its descents, Si2–F7 forms.", "unstable_mode_per_cm": "141i", "that_mode_mostly_changes": ["Si2–F7"], "free_energy_at_25_C_kJ_per_mol": {"ωB97M-V": 53.5, "PBE0-D3(BJ)": 60.5, "r²SCAN-D4": 51.5, "LC-ωPBE-D3(BJ)": 62.3, "CCSD(T)": 57.3, "ωB97M-V in C-PCM": 56.0}, "energy_without_thermal_terms_by_ωB97M-V_kJ_per_mol": -9.5, "centre": "Si2", "centre's_charge": 1.82, "centre's_neighbours": [{"atoms": "Si2–C5", "group": "CH₂(Si), which leaves", "length_ang": 1.865, "bond_order": 0.74, "charge": -1.12}, {"atoms": "Si2–O1", "group": "OH", "length_ang": 1.701, "bond_order": 0.65, "charge": -0.95, "hydrogen_bonds_accepted": 0, "angle_from_the_leaving_atom": 98}, {"atoms": "Si2–O3", "group": "OH", "length_ang": 1.675, "bond_order": 0.7, "charge": -0.93, "hydrogen_bonds_accepted": 0, "angle_from_the_leaving_atom": 119}, {"atoms": "Si2–O4", "group": "OH", "length_ang": 1.672, "bond_order": 0.72, "charge": -0.92, "hydrogen_bonds_accepted": 0, "angle_from_the_leaving_atom": 119}, {"atoms": "Si2–F7", "group": "F", "length_ang": 2.144, "bond_order": 0.23, "charge": -0.69, "hydrogen_bonds_accepted": 1, "angle_from_the_leaving_atom": 85}]}, {"point": "intermediate 1", "what": "an adduct", "molecules": "Si₂CH₈O₃F⁻ + HF + H₂O", "free_energy_at_25_C_kJ_per_mol": {"ωB97M-V": 43.4, "PBE0-D3(BJ)": 51.3, "r²SCAN-D4": 42.6, "LC-ωPBE-D3(BJ)": 52.0, "CCSD(T)": 42.9, "ωB97M-V in C-PCM": 46.8}, "energy_without_thermal_terms_by_ωB97M-V_kJ_per_mol": -17.4, "centre": "Si2", "centre's_charge": 1.82, "centre's_neighbours": [{"atoms": "Si2–C5", "group": "CH₂(Si), which leaves", "length_ang": 1.877, "bond_order": 0.73, "charge": -1.12}, {"atoms": "Si2–O1", "group": "OH", "length_ang": 1.722, "bond_order": 0.61, "charge": -0.83, "hydrogen_bonds_accepted": 1, "angle_from_the_leaving_atom": 119}, {"atoms": "Si2–O3", "group": "OH", "length_ang": 1.686, "bond_order": 0.72, "charge": -0.92, "hydrogen_bonds_accepted": 0, "angle_from_the_leaving_atom": 123}, {"atoms": "Si2–O4", "group": "OH", "length_ang": 1.732, "bond_order": 0.6, "charge": -0.97, "hydrogen_bonds_accepted": 0, "angle_from_the_leaving_atom": 94}, {"atoms": "Si2–F7", "group": "F", "length_ang": 1.831, "bond_order": 0.4, "charge": -0.65, "hydrogen_bonds_accepted": 1, "angle_from_the_leaving_atom": 89}]}, {"point": "saddle 2", "what": "Between the two ends of its descents, Si2–C5 breaks and H18 moves from F8 to C5.", "unstable_mode_per_cm": "545i", "that_mode_mostly_changes": ["C5–H18", "F8–H18"], "free_energy_at_25_C_kJ_per_mol": {"ωB97M-V": 135.0, "PBE0-D3(BJ)": 137.8, "r²SCAN-D4": 122.3, "LC-ωPBE-D3(BJ)": 151.9, "CCSD(T)": 137.6, "ωB97M-V in C-PCM": 136.9}, "energy_without_thermal_terms_by_ωB97M-V_kJ_per_mol": 80.1, "centre": "Si2", "centre's_charge": 1.93, "centre's_neighbours": [{"atoms": "Si2–C5", "group": "CH₂(Si), which leaves", "length_ang": 2.583, "bond_order": 0.21, "charge": -1.21}, {"atoms": "Si2–O1", "group": "OH", "length_ang": 1.656, "bond_order": 0.73, "charge": -0.91, "hydrogen_bonds_accepted": 0, "angle_from_the_leaving_atom": 86}, {"atoms": "Si2–O3", "group": "OH", "length_ang": 1.642, "bond_order": 0.76, "charge": -0.93, "hydrogen_bonds_accepted": 0, "angle_from_the_leaving_atom": 84}, {"atoms": "Si2–O4", "group": "OH", "length_ang": 1.656, "bond_order": 0.73, "charge": -0.91, "hydrogen_bonds_accepted": 0, "angle_from_the_leaving_atom": 86}, {"atoms": "Si2–F7", "group": "F", "length_ang": 1.656, "bond_order": 0.54, "charge": -0.64, "hydrogen_bonds_accepted": 0, "angle_from_the_leaving_atom": 180}], "other_changing_bonds": [{"atoms": "C5–H18", "length_ang": 1.6, "bond_order": 0.25}, {"atoms": "F8–H18", "length_ang": 1.051, "bond_order": 0.53}]}, {"point": "the products' complex", "molecules": "SiH₃O₃F + SiCH₆ + F⁻ + H₂O", "free_energy_at_25_C_kJ_per_mol": {"ωB97M-V": -72.0, "PBE0-D3(BJ)": -67.0, "r²SCAN-D4": -82.5, "LC-ωPBE-D3(BJ)": -62.2, "CCSD(T)": -73.2, "ωB97M-V in C-PCM": -72.7}, "energy_without_thermal_terms_by_ωB97M-V_kJ_per_mol": -131.4, "centre": "Si2", "centre's_charge": 1.98, "centre's_neighbours": [{"atoms": "Si2–C5", "group": "CH₃(Si), which leaves", "length_ang": 4.249, "bond_order": 0, "charge": -0.89}, {"atoms": "Si2–O1", "group": "OH", "length_ang": 1.635, "bond_order": 0.74, "charge": -0.92, "hydrogen_bonds_accepted": 0}, {"atoms": "Si2–O3", "group": "OH", "length_ang": 1.606, "bond_order": 0.83, "charge": -0.97, "hydrogen_bonds_accepted": 0}, {"atoms": "Si2–O4", "group": "OH", "length_ang": 1.621, "bond_order": 0.79, "charge": -0.95, "hydrogen_bonds_accepted": 0}, {"atoms": "Si2–F7", "group": "F", "length_ang": 1.619, "bond_order": 0.6, "charge": -0.6, "hydrogen_bonds_accepted": 0}]}], "barrier": {"at_25_C_kJ_per_mol": {"ωB97M-V": 135.0, "PBE0-D3(BJ)": 137.8, "r²SCAN-D4": 122.9, "LC-ωPBE-D3(BJ)": 151.9, "CCSD(T)": 137.6, "ωB97M-V in C-PCM": 136.9}, "range_over_the_methods_kJ_per_mol": 29.0, "that_range_as_percent_of_ωB97M-V's_barrier": 21, "by_ωB97M-V_it_runs": "from the separate reactants to saddle 2", "its_parts_by_ωB97M-V_kJ_per_mol": {"energy_in_a_vacuum": -4.8, "the_continuum": 84.8, "zero_point_energy": 4.7, "thermal_enthalpy": -0.1, "minus_T_times_entropy": 50.4}, "the_same_rise_by_the_structures'_B3LYP-D4_kJ_per_mol": 165.5}, "rates": [{"celsius": 25, "barrier_by_ωB97M-V_kJ_per_mol": 135.0, "log10_of_the_rate_per_second_with_1_mol_per_L_of_etchant": {"ωB97M-V": -10.9, "PBE0-D3(BJ)": -11.3, "r²SCAN-D4": -8.7, "LC-ωPBE-D3(BJ)": -13.8, "CCSD(T)": -11.3, "ωB97M-V in C-PCM": -11.2}, "log10_of_the_dilute_rate_constant_from_the_separate_reactants_by_ωB97M-V_L_per_mol_s": -10.9}, {"celsius": 80, "barrier_by_ωB97M-V_kJ_per_mol": 144.4, "log10_of_the_rate_per_second_with_1_mol_per_L_of_etchant": {"ωB97M-V": -8.5, "PBE0-D3(BJ)": -8.9, "r²SCAN-D4": -6.6, "LC-ωPBE-D3(BJ)": -11.0, "CCSD(T)": -8.9, "ωB97M-V in C-PCM": -8.8}}], "net_reaction": {"about": "That bond's reaction with the neutral reagent, between separate molecules in the continuum with no explicit water, each at 1 mol/L but for water, which is pure. Against eight measured equilibria, ωB97M-V's net reactions are 28 kJ/mol (109%) too favourable for the four in which HF replaces a borate's OH, and 6 (47%) off on average for the rest. Against the NBS tables (Wagman et al., J. Phys. Chem. Ref. Data 11, Suppl. 2, 1982), ωB97M-V in SMD hydrates a lone HF 14 kJ/mol (43%) too weakly, and a water 4 kJ/mol (16%) too strongly, which by itself makes the side with HF too high.", "smiles": "F + O[Si](O)(O)C[SiH3] >> C[SiH3] + O[Si](O)(O)F", "free_energy_at_25_C_kJ_per_mol": {"ωB97M-V": -129.9, "PBE0-D3(BJ)": -123.0, "r²SCAN-D4": -136.6, "LC-ωPBE-D3(BJ)": -122.5, "CCSD(T)": -131.2, "ωB97M-V in C-PCM": -133.5}, "energy_without_thermal_terms_by_ωB97M-V_kJ_per_mol": -122.9}, "other_saddles_or_held_points": {"about": "These are the structures' own B3LYP-D4 energies, with no thermal terms, above the reactants' complex. None is on the paths above.", "list": [{"between": ["an intermediate with the bond broken and nothing in its place", "an intermediate with the bond broken and nothing in its place"], "is_a_saddle": true, "energy_kJ_per_mol": 133.3, "changing_bonds_ang": ["O–H 1.39", "F–H 1.21", "O–H 1.08", "O–H 1.15"]}, {"between": ["the products' complex", "an intermediate with the bond broken and nothing in its place"], "is_a_saddle": false, "energy_kJ_per_mol": 145.2, "changing_bonds_ang": ["Si–F 3.28"]}, {"between": ["the reactants' complex", "an intermediate with the bond broken and nothing in its place"], "is_a_saddle": true, "energy_kJ_per_mol": 180.9, "changing_bonds_ang": ["Si–C 1.98", "O–H 1.19", "C–H 1.30", "F–H 1.15", "F–H 1.28"]}, {"between": ["the reactants' complex", "an intermediate with the bond broken and nothing in its place"], "is_a_saddle": true, "energy_kJ_per_mol": 181.0, "changing_bonds_ang": ["Si–C 1.98", "O–H 1.19", "C–H 1.30", "F–H 1.16", "F–H 1.28"]}]}, "starts_in_the_search": 7548, "doubts": ["Some of these results are doubtful; see the notes after them."], "series": ["Si–CH₂SiH₃, with OH or F on the centre, in which what changes is the number of F groups on the centre", "Si(OH)₃ bound to a bridging C, in which what changes is the group that leaves", "Si(OH)–CH₂SiH₃, with OH or CH₂SiH₃ on the centre, in which what changes is the number of CH₂SiH₃ groups on the centre", "Si(OH)₃ bound to SiH₃ through a bridge, in which what changes is the bridge", "Si(OH)₃–CH₂SiH₃ with each etchant"], "structures_ang": {"the separate cluster": ["O -1.089 -1.054 -1.231", "Si 0.405 -0.538 -0.759", "O 1.176 -1.625 0.206", "O 1.382 -0.367 -2.080", "C 0.154 1.007 0.211", "Si -0.851 0.900 1.792", "H -1.162 -1.797 -1.848", "H 1.518 -2.446 -0.178", "H 1.048 0.132 -2.840", "H -0.332 1.747 -0.449", "H 1.149 1.413 0.467", "H -0.219 -0.029 2.763", "H -0.950 2.239 2.430", "H -2.228 0.418 1.516"], "the reactants' complex": ["O 1.215 -0.181 -0.669", "Si -0.243 0.486 -0.291", "O -1.313 0.287 -1.534", "O -0.845 -0.216 1.077", "C -0.002 2.292 -0.003", "Si 1.239 2.794 1.307", "F -2.365 -2.237 -1.486", "F -1.301 -2.795 0.480", "O 1.257 -2.889 -0.301", "H 1.300 -1.166 -0.590", "H -1.738 -0.594 -1.626", "H -1.046 -1.180 1.013", "H -0.979 2.735 0.259", "H 0.308 2.754 -0.957", "H 2.610 2.351 0.944", "H 0.897 2.203 2.627", "H 1.264 4.273 1.463", "H -1.896 -2.536 -0.576", "H 1.318 -3.392 -1.127", "H 0.318 -2.987 -0.009"], "saddle 1": ["O 2.437 1.778 0.644", "Si 1.335 0.496 0.824", "O 0.549 1.095 2.176", "O 2.448 -0.725 1.085", "C 0.507 0.626 -0.842", "Si -1.068 1.628 -0.845", "F -0.033 -1.116 1.183", "F -2.333 -1.489 -2.298", "O -1.184 -2.616 -0.474", "H 2.948 1.994 1.437", "H -0.124 0.469 2.485", "H 2.000 -1.567 1.256", "H 0.275 -0.371 -1.245", "H 1.208 1.114 -1.542", "H -2.119 1.018 0.009", "H -0.821 3.006 -0.339", "H -1.626 1.762 -2.219", "H -1.801 -3.162 0.037", "H -1.863 -1.939 -1.528", "H -0.732 -2.001 0.195"], "intermediate 1": ["O 1.124 -0.676 -0.106", "Si -0.057 0.225 0.768", "O 0.493 1.284 1.958", "O -0.264 -1.077 1.892", "C -1.843 0.183 0.194", "Si -2.133 -0.938 -1.269", "F 0.281 1.545 -0.455", "F 1.604 -3.059 -0.067", "O 2.766 2.531 -0.856", "H 1.500 -0.225 -0.876", "H 0.746 2.152 1.612", "H 0.537 -1.311 2.382", "H -2.180 1.191 -0.094", "H -2.491 -0.173 1.011", "H -1.330 -0.517 -2.449", "H -3.563 -0.935 -1.688", "H -1.768 -2.347 -0.959", "H 1.394 -2.078 -0.069", "H 3.322 2.048 -0.227", "H 1.862 2.177 -0.703"], "saddle 2": ["O -1.425 1.555 1.490", "Si -0.956 -0.012 1.752", "O 0.598 -0.330 2.176", "O -1.926 -1.247 1.226", "C -0.023 0.045 -0.656", "Si -1.323 0.406 -1.868", "F -1.543 -0.052 3.301", "F 2.173 -0.252 -2.087", "O 2.900 -0.732 0.647", "H -1.236 1.904 0.608", "H 1.319 -0.422 1.515", "H -1.829 -1.483 0.293", "H 0.276 -0.983 -0.429", "H 0.624 0.833 -0.257", "H -0.920 0.503 -3.309", "H -2.387 -0.644 -1.842", "H -1.988 1.714 -1.578", "H 1.242 -0.113 -1.622", "H 3.605 -0.139 0.951", "H 2.820 -0.555 -0.311"], "the products' complex": ["O 1.720 1.145 -1.768", "Si 0.587 0.002 -2.056", "O 0.723 -1.248 -1.058", "O -0.902 0.638 -2.136", "C 1.766 0.777 1.952", "Si -0.083 0.537 2.081", "F 0.992 -0.450 -3.558", "F -1.212 -2.631 -0.485", "O -2.841 -0.728 -0.936", "H 1.742 1.568 -0.897", "H -0.091 -1.851 -0.814", "H -1.664 0.168 -1.685", "H 2.269 0.440 2.873", "H 2.006 1.842 1.796", "H -0.626 1.265 3.261", "H -0.436 -0.899 2.235", "H -0.778 1.056 0.875", "H 2.174 0.203 1.106", "H -2.271 -1.523 -0.695", "H -3.075 -0.314 -0.092"]}, "notes_on_the_results": {"doubts": ["The structures' own method gives a barrier 31 kJ/mol higher, so ωB97M-V's own saddle may lie elsewhere."]}, "run_times": ["search by a learned potential (OrbMol-v2) plus a model of solvation, 2 runs (14 to 20 atoms): 36 to 1,448 s each on 16 vCPUs (AMD EPYC).", "convergence of saddles, with the descents to their ends, by B3LYP-D4 in C-PCM water, in PySCF, 6 runs (20 atoms): 262 to 636 s each on 8 vCPUs (AMD EPYC, Intel Xeon).", "relaxation of the lowest candidates by B3LYP-D4 in C-PCM water, in PySCF, 3 runs (20 atoms): 188 to 242 s each on 8 vCPUs (AMD EPYC, Intel Xeon).", "vibrations by B3LYP-D4 in C-PCM water, in PySCF, 5 runs (20 atoms): 294 to 404 s each on 16 vCPUs (AMD EPYC, Intel Xeon).", "def2-TZVPD single points in PySCF, in four functionals in SMD water, and in ωB97M-V also in C-PCM and a vacuum, 12 runs (2 to 20 atoms): 11 to 622 s each on 4 vCPUs (AMD EPYC, Intel Xeon).", "relaxation of the lowest candidates by B3LYP-D4 in C-PCM water, in PySCF, 5 runs (2 to 14 atoms): 12 to 429 s each on 4 vCPUs (AMD EPYC, Intel Xeon).", "vibrations by B3LYP-D4 in C-PCM water, in PySCF, 5 runs (2 to 14 atoms): 7 to 440 s each on 4 vCPUs (AMD EPYC, Intel Xeon).", "search by a learned potential (OrbMol-v2) plus a model of solvation, 4 runs (2 to 8 atoms): 11 to 308 s each on 4 vCPUs (AMD EPYC, Intel Xeon)."]}